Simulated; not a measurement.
{"formula": "PdAl", "space_group": "Pm-3m", "property": "core-level shift in X-ray photoemission", "of": {"line": "Pd 3d", "reference": "palladium, in space group 225"}, "method": {"name": "r²SCAN without spin–orbit coupling, with a core electron lifted to the Fermi level on one atom in a supercell of 32 atoms, and the valence electrons relaxed (ΔSCF). Our own script subtracts the reference crystal's result", "program": "VASP 6.6.1", "known_error": "In our tests on 43 lines of metals it missed the measured shifts by 0.3 eV on average, and Pd's and Pt's in intermetallics were about 0.6 too high."}, "notes": ["A positive shift is a higher binding energy than the reference's. The initial-state part is from the level's depth in the ground state, and the screening part is positive where the hole is screened less well than in the reference. Satellites, vibrations and surfaces are left out.", "The level's depth is from the crystal's own cell, and the screening part from two runs of the supercell with the same settings, with the hole and without. There the hole's atom is a species of its own, and the others may have softer PAW files.", "The reference was calculated at its measured structure.", "The remaining notes are on the crystal's structure and ground state.", "A real form can lie above another if it is made at high pressure or temperature. DFT can also misrank two forms, as r²SCAN puts rutile above anatase, and hcp Co above bcc."], "values": {"binding_energy_from_the_fermi_level_eV": 337.1, "binding_energy_shift_eV": 2.02, "initial_state_part_eV": 1.28, "screening_part_eV": 0.74, "counted_from": "the Fermi level", "reference_counted_from": "the Fermi level"}, "structure": {"cell": {"a": 3.052}, "sites": [["Pd", "1a", 0, 0, 0], ["Al", "1b", 0.5, 0.5, 0.5]], "relaxed_in": "r²SCAN", "starting_structure": "a calculated one from the Materials Project"}, "ground_state": {"method": "r²SCAN", "program": "our DFT code", "energy_above_hull_meV_per_atom": 35, "magnetic_order": "none"}, "notes_on_the_results": {"notes": ["The remaining notes are on the crystal's structure and ground state.", "The crystal lies 35 meV per atom above another structure of this formula, one from the Materials Project in space group P2_13."]}, "run_times": {"this_property": ["VASP, r²SCAN ground state with its core levels, 2 runs: 15 s (1 atom, 24×24×24 k-mesh) and 48 s (2 atoms, 8,788 k-points) on 16 vCPUs (AMD EPYC).", "VASP, r²SCAN ΔSCF core-level binding energy from a ground state and a core-hole run, 2 runs (4×4×4 k-mesh): 82 s (32 atoms) and 4.9 min (27 atoms) on 16 vCPUs (AMD EPYC).", "Together these used 1.9 vCPU-hours.", "Its runs, timed or not, include those on its reference."]}}